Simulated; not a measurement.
{"formula": "ZrSeS", "space_group": "P2_1/m", "property": "Bader charges", "method": {"name": "r²SCAN+rVV10, with Bader's analysis of the density", "program": "our DFT code", "known_error": "In our tests on over 100 crystals, our DFT code's and VASP's mean charges of an element differed by 0.01 e in the median, and by about 0.3 e at most, in perchlorates, where our DFT code's match a calculation with all the electrons."}, "notes": ["A Bader charge is not an oxidation state: in a salt it's usually smaller, and in an alloy it also counts how the atoms share the space.", "Our own script averages the atoms' charges, and gives any maximum of the density on a bond between two like atoms of a non-metal or metalloid to those atoms."], "caution": "The crystal's structure or ground state is in some doubt; see the notes after the results.", "values": {"mean_charges_e": {"Zr": 2.11, "Se": -1.01, "S": -1.1}, "mean_basin_volumes_Å3": {"Zr": 12.8, "Se": 31.5, "S": 28.9}}, "structure": {"cell": {"a": 6.459, "b": 3.732, "c": 6.075, "beta": 90.66}, "sites": [["Zr", "2e", 0.2452, 0.25, 0.0046], ["Se", "2e", 0.5866, 0.25, 0.2603], ["S", "2e", 0.9141, 0.25, 0.7647]], "relaxed_in": "r²SCAN+rVV10", "starting_structure": "a calculated one from the Alexandria database"}, "ground_state": {"method": "r²SCAN+rVV10", "program": "our DFT code", "energy_above_hull_meV_per_atom": 2, "magnetic_order": "none"}, "notes_on_the_results": {"notes": ["The remaining notes are on the crystal's structure and ground state.", "At its size, the gap in r²SCAN+rVV10 is typically 20 to 40% too narrow, by our tests, and can be under half the real one."]}, "run_times": {"this_property": ["Our DFT code, r²SCAN+rVV10 single point with Bader charges (6 atoms, 240 k-points): 20 s on 4 vCPUs (AMD EPYC)."]}}